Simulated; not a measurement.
{"material": "amorphous Si₂Y₂O₇ on monolayer WSe₂", "family": "amorphous insulators on monolayer channels", "design": {"channel": "WSe2", "host": "Y", "guest": "Si", "share": 0.5, "nitrogen": 0}, "what": "one periodic stack of amorphous Si₂Y₂O₇ and monolayer WSe₂, with two interfaces", "formula": "W12Y24H8O88Se24Si24", "method": "A stack is periodic, with one perfect trigonal prismatic sheet of 12 formula units between the two faces of a film of the insulator. The film was melted and quenched alone by the learned potential PET-MAD, with every mass set to 25 u, and four hydrogens on each face, which extra anions balance (two H₂O in an oxide). Restraints kept it within 21 Å, the anions apart, and each hydrogen on an anion near its face. That potential, with D3's dispersion, laid the sheet on the film and set the stack's height. Then r²SCAN+rVV10 relaxed its atoms for up to about eight steps at Γ, and r²SCAN at one other k-point lined up the sheet and the film's middle by the potentials at their atoms. The insulator's edges are medians over 6 cells of the glass alone, which PET-MAD quenched and r²SCAN relaxed. They are from PBE0 with 1/ε∞ of exact exchange, in one snapshot of PET-MAD's zero-point and 300 K vibrations. The sheet is cut from the 2H crystal, as r²SCAN+rVV10 relaxes that. Its edges are the free sheet's in HSE06, each moved as spin–orbit coupling moves r²SCAN's. The code is our DFT code, but for the crystal, the spin–orbit shifts and the glass's ε∞, which are VASP's.", "check_against_measurements": {"summary": "This method failed its check, against 20 barriers for holes by photoemission on MoS₂ and WS₂ of one or more layers. A change of insulator was 1.31 eV off (root mean square), where 0.5 was allowed and predicting no change gives 1.28. The values were 1.0 eV off, and the worst, one each of TiO₂ and ZnO, 2.5 eV. Three changes of channel on silica were 0.95 eV off, against 0.57. Six conduction edges by internal photoemission were from 0.4 eV too low to 1.4 eV too high. These figures are from before hydrogen was tethered to the anions in the melt. The channel's gap, which the barrier for electrons subtracts, is unchecked, as are the density, the permittivity and the bonds.", "properties": {}}, "caveats": ["The barriers rest on the dipoles of the film's faces, which the potential and the assumed amount of hydrogen set, and the standard errors leave that out. The potential feels no long-range field, and nothing keeps a film unpolarised. So a stack's barriers are for the film's middle, between faces whose own can differ by 2 eV. An insulator that is grown on a sheet may meet it quite differently, and its screening of the sheet's gap isn't included.", "A stack has a gap if r²SCAN gives it over 0.3 eV at its one k-point. The others are averaged in, and the mean is unsound if they are the majority.", "By our own rule, a cell is partly crystallised if its cations' strongest Bragg peak is over half a perfect crystal's. Glassy ones have 0.15 to 0.4 of it, and some lie between.", "The hybrid's gaps of these glasses can miss those of real films by about 2 eV either way. Silica's is 9.9 eV against a measured 8.9 (Afanas'ev and Stesmans, 2000).", "The quick quench leaves defects in some films, such as molecules of water, or silicon with under four anions."], "against_photoemission": "This very pair wasn't compared. In the check's SiO₂ on multilayer WSe₂, the insulator's conduction edge over the channel's valence edge is 0.41 eV below one group's measured value. This design may miss by another amount.", "this_stack": {"electron_barrier_ev": 2.686, "hole_barrier_ev": 2.848, "r2scan_gap_at_one_k_point_ev": 2.265}, "mean_of_all_stacks": {"electron_barrier_ev": 1.952, "hole_barrier_ev": 3.581, "percent_with_a_gap": 100.0}, "partly_crystallised": false, "strongest_bragg_peak_of_the_cations": 0.197, "closest_pair_across_without_hydrogen": {"atoms": "Se–O", "angstrom": 3.04}, "hydrogens_on_no_anion": 0, "oxygens_with_two_or_more_hydrogens": 0, "silicons_with_under_four_anions": 0, "quench_ps": 14.7, "structure_from_learned_potential": {"lattice_angstrom": [[11.424, 0.0, 0.0], [-5.712, 9.894, 0.0], [0.0, 0.0, 27.354]], "sites_fractional": [["W", 0.1672, 0.6688, 0.0677], ["Se", 0.8344, 0.3356, 0.0073], ["Se", 0.8347, 0.3351, 0.1288], ["W", 0.3327, 0.0016, 0.0664], ["Se", 0.0006, 0.6672, 0.007], ["Se", 0.0011, 0.6695, 0.1287], ["W", 0.1684, 0.1694, 0.0665], ["Se", 0.8331, 0.8341, 0.0064], ["Se", 0.8338, 0.8348, 0.1283], ["W", 0.3344, 0.502, 0.0678], ["Se", 0.0, 0.1687, 0.0065], ["Se", 0.0012, 0.1668, 0.1268], ["W", 0.5006, 0.8351, 0.0675], ["Se", 0.1678, 0.5021, 0.007], ["Se", 0.1678, 0.5026, 0.1287], ["W", 0.5004, 0.336, 0.0678], ["Se", 0.1665, 0.0013, 0.0057], ["Se", 0.1664, 0.0023, 0.1267], ["W", 0.6671, 0.6684, 0.0677], ["Se", 0.3355, 0.3365, 0.0064], ["Se", 0.3331, 0.3346, 0.1284], ["W", 0.833, 0.0004, 0.0673], ["Se", 0.5006, 0.6682, 0.0069], ["Se", 0.5006, 0.6692, 0.1287], ["W", 0.6684, 0.1684, 0.0682], ["Se", 0.3339, 0.8344, 0.0064], ["Se", 0.3338, 0.8374, 0.1274], ["W", 0.8344, 0.5023, 0.0682], ["Se", 0.503, 0.1694, 0.0077], ["Se", 0.4984, 0.1668, 0.1277], ["W", 0.9997, 0.8343, 0.0671], ["Se", 0.668, 0.5017, 0.0071], ["Se", 0.6668, 0.5018, 0.1287], ["W", 0.0013, 0.3357, 0.0677], ["Se", 0.667, 0.0021, 0.0068], ["Se", 0.6668, 0.0009, 0.1288], ["Y", 0.2805, 0.3724, 0.4386], ["O", 0.0976, 0.4093, 0.6885], ["O", 0.9003, 0.633, 0.8941], ["O", 0.6843, 0.0246, 0.2662], ["O", 0.8902, 0.4473, 0.6524], ["O", 0.2997, 0.1239, 0.373], ["O", 0.0219, 0.5723, 0.7324], ["Y", 0.6602, 0.19, 0.5715], ["O", 0.4857, 0.0103, 0.6111], ["O", 0.4409, 0.9045, 0.7036], ["Y", 0.1156, 0.969, 0.7905], ["O", 0.2941, 0.3589, 0.6411], ["O", 0.2692, 0.4846, 0.2891], ["Y", 0.4345, 0.0914, 0.6775], ["O", 0.8082, 0.4003, 0.5473], ["O", 0.6672, 0.5513, 0.5136], ["O", 0.3203, 0.1816, 0.7186], ["O", 0.4747, 0.6107, 0.4291], ["O", 0.9013, 0.1087, 0.4406], ["O", 0.9741, 0.9466, 0.4059], ["O", 0.2637, 0.1233, 0.6072], ["Y", 0.9842, 0.3645, 0.3762], ["O", 0.005, 0.0018, 0.2973], ["O", 0.7781, 0.5593, 0.8071], ["Y", 0.1561, 0.2563, 0.7046], ["Y", 0.0107, 0.5844, 0.5729], ["Si", 0.0391, 0.1049, 0.422], ["O", 0.2117, 0.286, 0.5526], ["Y", 0.5839, 0.9939, 0.4527], ["Si", 0.8879, 0.0875, 0.6067], ["Si", 0.1265, 0.7002, 0.7652], ["O", 0.5595, 0.1602, 0.4141], ["Si", 0.3713, 0.2748, 0.7682], ["Y", 0.757, 0.7755, 0.5374], ["O", 0.7382, 0.0627, 0.6128], ["O", 0.4332, 0.5418, 0.5168], ["Y", 0.4823, 0.9859, 0.2419], ["Si", 0.6875, 0.9324, 0.7792], ["O", 0.2377, 0.9574, 0.8634], ["O", 0.3754, 0.7738, 0.2294], ["O", 0.3978, 0.3972, 0.3678], ["Si", 0.1005, 0.3353, 0.5541], ["O", 0.9044, 0.1806, 0.3265], ["O", 0.4643, 0.3657, 0.5713], ["O", 0.1391, 0.6255, 0.6442], ["Si", 0.9738, 0.6012, 0.3276], ["Y", 0.1827, 0.9733, 0.3075], ["O", 0.9026, 0.7364, 0.595], ["O", 0.1079, 0.2313, 0.3832], ["O", 0.7064, 0.0809, 0.7884], ["O", 0.6835, 0.4224, 0.4092], ["Y", 0.2945, 0.5604, 0.6348], ["O", 0.0012, 0.2763, 0.2351], ["O", 0.0524, 0.6694, 0.8189], ["O", 0.0337, 0.6067, 0.4933], ["Si", 0.4304, 0.896, 0.359], ["Si", 0.6836, 0.416, 0.7811], ["Si", 0.989, 0.8418, 0.4455], ["O", 0.688, 0.7518, 0.6176], ["O", 0.6924, 0.3012, 0.8139], ["O", 0.772, 0.9094, 0.8203], ["Si", 0.6102, 0.1458, 0.7932], ["O", 0.5284, 0.3862, 0.7775], ["O", 0.1423, 0.8707, 0.4409], ["O", 0.2947, 0.2215, 0.2912], ["Y", 0.1819, 0.6838, 0.4346], ["O", 0.8793, 0.8194, 0.6841], ["O", 0.9063, 0.9863, 0.5716], ["O", 0.6217, 0.2195, 0.2343], ["O", 0.3651, 0.7305, 0.4858], ["O", 0.4284, 0.7398, 0.5948], ["Y", 0.0954, 0.2149, 0.2951], ["O", 0.1981, 0.4985, 0.4077], ["O", 0.0381, 0.3011, 0.4995], ["Si", 0.3125, 0.2797, 0.5948], ["O", 0.4254, 0.6787, 0.6966], ["O", 0.1638, 0.8134, 0.5659], ["O", 0.4314, 0.1939, 0.9022], ["O", 0.1542, 0.489, 0.5677], ["O", 0.2699, 0.7037, 0.7675], ["Si", 0.6377, 0.2869, 0.3768], ["Si", 0.0371, 0.5098, 0.6817], ["O", 0.4367, 0.33, 0.4759], ["Y", 0.5674, 0.8728, 0.6463], ["O", 0.9491, 0.0766, 0.6609], ["O", 0.163, 0.1432, 0.4595], ["O", 0.4045, 0.9772, 0.3164], ["O", 0.3259, 0.1586, 0.8135], ["Y", 0.7647, 0.9529, 0.3201], ["O", 0.6361, 0.7216, 0.3345], ["Y", 0.4229, 0.6042, 0.3523], ["O", 0.994, 0.4837, 0.2983], ["Si", 0.3835, 0.2623, 0.3408], ["O", 0.2778, 0.9853, 0.2359], ["O", 0.4698, 0.0411, 0.5063], ["O", 0.9364, 0.8167, 0.8248], ["O", 0.4961, 0.0622, 0.8363], ["O", 0.9606, 0.8689, 0.5015], ["O", 0.7526, 0.1276, 0.5083], ["O", 0.2691, 0.3319, 0.7706], ["O", 0.0137, 0.041, 0.7422], ["O", 0.738, 0.4165, 0.7271], ["O", 0.0015, 0.5743, 0.3844], ["O", 0.5381, 0.2936, 0.3338], ["Si", 0.9138, 0.6684, 0.8357], ["O", 0.6174, 0.8112, 0.4923], ["Si", 0.7955, 0.7117, 0.6393], ["Si", 0.4105, 0.7743, 0.7372], ["O", 0.5295, 0.8199, 0.7782], ["O", 0.6244, 0.2813, 0.644], ["Y", 0.082, 0.941, 0.5707], ["O", 0.5862, 0.9324, 0.3711], ["O", 0.7617, 0.2931, 0.3474], ["O", 0.1534, 0.845, 0.7462], ["O", 0.7448, 0.9317, 0.7223], ["O", 0.7292, 0.5548, 0.6549], ["Y", 0.8226, 0.4887, 0.4736], ["O", 0.101, 0.7456, 0.3079], ["Si", 0.5066, 0.4442, 0.518], ["Y", 0.2174, 0.653, 0.2729], ["O", 0.3713, 0.9019, 0.413], ["O", 0.8629, 0.6946, 0.4317], ["Y", 0.8092, 0.2524, 0.2723], ["Si", 0.3847, 0.0974, 0.8547], ["Si", 0.7383, 0.4205, 0.6686], ["O", 0.8344, 0.5973, 0.319], ["O", 0.538, 0.1492, 0.7445], ["Y", 0.3644, 0.8598, 0.5545], ["Y", 0.7127, 0.6063, 0.3737], ["O", 0.9831, 0.2446, 0.5929], ["Si", 0.4717, 0.6756, 0.4815], ["Si", 0.8864, 0.2165, 0.4766], ["O", 0.3378, 0.7349, 0.3429], ["Y", 0.3446, 0.0843, 0.4466], ["O", 0.8671, 0.3225, 0.4439], ["Si", 0.8929, 0.9594, 0.704], ["H", 0.5814, 0.2735, 0.2426], ["H", 0.0045, 0.256, 0.2011], ["H", 0.3158, 0.4732, 0.2617], ["H", 0.2445, 0.0084, 0.2073], ["H", 0.526, 0.2354, 0.91], ["H", 0.2331, 0.8762, 0.8756], ["H", 0.8387, 0.6515, 0.9118], ["H", 0.8191, 0.8567, 0.82]]}, "structure_after_r2scan": {"lattice_angstrom": [[11.424, 0.0, 0.0], [-5.712, 9.894, 0.0], [0.0, 0.0, 27.354]], "sites_fractional": [["W", 0.1641, 0.6825, 0.0673], ["Se", 0.8299, 0.3488, 0.0063], ["Se", 0.8312, 0.3488, 0.1289], ["W", 0.3296, 0.015, 0.066], ["Se", 0.9971, 0.6814, 0.0065], ["Se", 0.9974, 0.683, 0.1285], ["W", 0.165, 0.1829, 0.0658], ["Se", 0.8294, 0.8477, 0.0056], ["Se", 0.83, 0.8483, 0.1282], ["W", 0.3305, 0.5156, 0.0672], ["Se", 0.9959, 0.1819, 0.0056], ["Se", 0.9974, 0.1801, 0.1262], ["W", 0.4964, 0.8487, 0.0671], ["Se", 0.1638, 0.5159, 0.0061], ["Se", 0.1639, 0.5157, 0.1285], ["W", 0.4968, 0.3493, 0.0671], ["Se", 0.1627, 0.0147, 0.0049], ["Se", 0.1634, 0.0162, 0.1268], ["W", 0.6635, 0.6821, 0.0672], ["Se", 0.3317, 0.3503, 0.0054], ["Se", 0.3296, 0.3482, 0.1281], ["W", 0.8288, 0.0135, 0.0667], ["Se", 0.4968, 0.6822, 0.0061], ["Se", 0.4968, 0.6825, 0.1284], ["W", 0.6646, 0.1822, 0.0679], ["Se", 0.3299, 0.8478, 0.0055], ["Se", 0.3306, 0.8509, 0.1277], ["W", 0.8305, 0.5152, 0.0677], ["Se", 0.4996, 0.1829, 0.007], ["Se", 0.4948, 0.1809, 0.1277], ["W", 0.9962, 0.8484, 0.0668], ["Se", 0.6645, 0.5156, 0.0062], ["Se", 0.6631, 0.5153, 0.1284], ["W", 0.997, 0.3494, 0.067], ["Se", 0.663, 0.0157, 0.0061], ["Se", 0.6629, 0.0144, 0.1287], ["Y", 0.2809, 0.3664, 0.4392], ["O", 0.1003, 0.4072, 0.6879], ["O", 0.8982, 0.6244, 0.8921], ["O", 0.6807, 0.0183, 0.2674], ["O", 0.8943, 0.4458, 0.6514], ["O", 0.2989, 0.1201, 0.3745], ["O", 0.0244, 0.5722, 0.7312], ["Y", 0.6609, 0.1863, 0.5706], ["O", 0.488, 0.0056, 0.6112], ["O", 0.4447, 0.9016, 0.7039], ["Y", 0.1185, 0.9686, 0.7903], ["O", 0.297, 0.356, 0.6405], ["O", 0.2641, 0.4809, 0.2905], ["Y", 0.4377, 0.0876, 0.6772], ["O", 0.8111, 0.3964, 0.5464], ["O", 0.6721, 0.5488, 0.5132], ["O", 0.3224, 0.1788, 0.7169], ["O", 0.4771, 0.6052, 0.4298], ["O", 0.9025, 0.1011, 0.4415], ["O", 0.977, 0.9418, 0.4052], ["O", 0.2654, 0.1206, 0.6052], ["Y", 0.9854, 0.3597, 0.376], ["O", 0.003, 0.9966, 0.2978], ["O", 0.78, 0.5585, 0.8048], ["Y", 0.1568, 0.2525, 0.7034], ["Y", 0.0134, 0.5825, 0.5723], ["Si", 0.0406, 0.0992, 0.4224], ["O", 0.2176, 0.2869, 0.5516], ["Y", 0.5895, 0.994, 0.4527], ["Si", 0.8904, 0.0837, 0.6059], ["Si", 0.1291, 0.6986, 0.7646], ["O", 0.5598, 0.1564, 0.4147], ["Si", 0.374, 0.2729, 0.7662], ["Y", 0.7586, 0.7717, 0.537], ["O", 0.7412, 0.0597, 0.6123], ["O", 0.4399, 0.5418, 0.5185], ["Y", 0.4788, 0.9811, 0.2437], ["Si", 0.6887, 0.9299, 0.7795], ["O", 0.2387, 0.9631, 0.865], ["O", 0.3715, 0.7692, 0.2309], ["O", 0.3987, 0.393, 0.368], ["Si", 0.1041, 0.3332, 0.5537], ["O", 0.9039, 0.1744, 0.3269], ["O", 0.4691, 0.3627, 0.5712], ["O", 0.1446, 0.6249, 0.644], ["Si", 0.9694, 0.5954, 0.3306], ["Y", 0.1782, 0.9676, 0.3097], ["O", 0.906, 0.7354, 0.5953], ["O", 0.1084, 0.2254, 0.3836], ["O", 0.7063, 0.0779, 0.7894], ["O", 0.6829, 0.4177, 0.4095], ["Y", 0.2984, 0.5581, 0.6342], ["O", 0.9967, 0.2715, 0.2362], ["O", 0.0542, 0.6667, 0.8181], ["O", 0.0368, 0.6031, 0.4932], ["Si", 0.4309, 0.8928, 0.3608], ["Si", 0.6859, 0.4135, 0.7796], ["Si", 0.9898, 0.836, 0.4449], ["O", 0.691, 0.7495, 0.6175], ["O", 0.6937, 0.2999, 0.8137], ["O", 0.7736, 0.9078, 0.8208], ["Si", 0.6101, 0.1432, 0.794], ["O", 0.531, 0.3847, 0.7755], ["O", 0.1428, 0.8644, 0.4403], ["O", 0.2925, 0.2149, 0.2921], ["Y", 0.1848, 0.6793, 0.4345], ["O", 0.878, 0.8136, 0.6854], ["O", 0.9088, 0.9835, 0.5704], ["O", 0.6201, 0.2123, 0.2337], ["O", 0.3647, 0.7231, 0.4863], ["O", 0.432, 0.7372, 0.5945], ["Y", 0.0937, 0.2097, 0.2948], ["O", 0.2009, 0.4938, 0.407], ["O", 0.0419, 0.2981, 0.499], ["Si", 0.3163, 0.278, 0.5939], ["O", 0.4286, 0.6756, 0.6963], ["O", 0.1664, 0.8116, 0.5646], ["O", 0.4344, 0.2034, 0.9006], ["O", 0.1566, 0.4866, 0.5675], ["O", 0.2717, 0.7005, 0.767], ["Si", 0.6372, 0.2825, 0.3771], ["Si", 0.041, 0.5086, 0.6809], ["O", 0.4389, 0.3286, 0.476], ["Y", 0.5705, 0.8709, 0.6458], ["O", 0.9494, 0.0701, 0.6603], ["O", 0.1634, 0.137, 0.4605], ["O", 0.4033, 0.9725, 0.318], ["O", 0.3292, 0.1573, 0.8116], ["Y", 0.7636, 0.9463, 0.3202], ["O", 0.6329, 0.7177, 0.3355], ["Y", 0.4186, 0.5983, 0.3535], ["O", 0.9915, 0.4808, 0.3001], ["Si", 0.3825, 0.2569, 0.3414], ["O", 0.2695, 0.9729, 0.2378], ["O", 0.4751, 0.0396, 0.5073], ["O", 0.9399, 0.8149, 0.8242], ["O", 0.497, 0.0622, 0.8377], ["O", 0.9608, 0.8637, 0.5007], ["O", 0.7572, 0.1231, 0.5095], ["O", 0.2711, 0.3291, 0.7687], ["O", 0.0144, 0.0378, 0.7423], ["O", 0.7415, 0.4107, 0.7263], ["O", 0.9966, 0.565, 0.3871], ["O", 0.5361, 0.2859, 0.3341], ["Si", 0.9151, 0.6652, 0.8342], ["O", 0.6193, 0.809, 0.492], ["Si", 0.798, 0.7087, 0.6394], ["Si", 0.4131, 0.7704, 0.737], ["O", 0.5312, 0.8162, 0.7786], ["O", 0.6281, 0.2775, 0.6435], ["Y", 0.0849, 0.9395, 0.5687], ["O", 0.5871, 0.9299, 0.3722], ["O", 0.7617, 0.2883, 0.348], ["O", 0.157, 0.8445, 0.7462], ["O", 0.7466, 0.9306, 0.7226], ["O", 0.7312, 0.5511, 0.6545], ["Y", 0.8271, 0.4842, 0.4724], ["O", 0.0978, 0.7412, 0.3125], ["Si", 0.5113, 0.4428, 0.5181], ["Y", 0.2143, 0.6515, 0.2755], ["O", 0.3744, 0.8998, 0.415], ["O", 0.8626, 0.6895, 0.4315], ["Y", 0.8059, 0.2454, 0.2734], ["Si", 0.3864, 0.1006, 0.8549], ["Si", 0.742, 0.4174, 0.6677], ["O", 0.8302, 0.5921, 0.3217], ["O", 0.5372, 0.1453, 0.7454], ["Y", 0.3664, 0.8559, 0.5542], ["Y", 0.7059, 0.6011, 0.3757], ["O", 0.9886, 0.2412, 0.593], ["Si", 0.474, 0.672, 0.4819], ["Si", 0.8895, 0.2111, 0.4769], ["O", 0.3356, 0.7313, 0.3456], ["Y", 0.3463, 0.0791, 0.4476], ["O", 0.8674, 0.3145, 0.4437], ["Si", 0.8936, 0.9553, 0.7041], ["H", 0.5803, 0.2677, 0.2404], ["H", 0.0146, 0.2775, 0.2017], ["H", 0.3127, 0.4723, 0.2631], ["H", 0.2363, 0.9981, 0.2097], ["H", 0.5296, 0.2497, 0.9078], ["H", 0.2295, 0.8837, 0.8809], ["H", 0.8187, 0.6149, 0.9079], ["H", 0.8223, 0.8567, 0.8203]]}, "definitions": "The barrier for holes is the channel's valence edge less the insulator's, and that for electrons is the insulator's conduction edge less the channel's. By our own rule, the glass's valence edge passes over one filled level for every 20 anions, which in oxides usually puts it 0.2 to 0.7 eV under the highest, and with nitrogen can put it further. Its conduction edge passes over up to as many empty levels that are spread over fewer than ten atoms.", "run_times": ["r²SCAN and HSE06 on the channel in our DFT code, 2 runs (3 to 12 atoms): 24 to 45 s each on 16 vCPUs (AMD EPYC, Intel Xeon).", "melt, quench and vibrations of the glass with PET-MAD, 6 runs (110 atoms): 1,613 to 2,934 s each on 4 vCPUs (AMD EPYC).", "r²SCAN relaxation of the glass in our DFT code, 6 runs (110 atoms): 93 to 789 s each on 16 vCPUs (AMD EPYC, Intel Xeon).", "levels of the glass in our DFT code, once with HSE06 and twice with dielectric-dependent PBE0, 6 runs (110 atoms): 239 to 396 s each on 16 vCPUs (AMD EPYC, Intel Xeon).", "melt and quench of the film with PET-MAD, 16 runs (144 atoms): 1,553 to 2,821 s each on 4 vCPUs (AMD EPYC).", "relaxation of the sheet on the film with PET-MAD and D3, 16 runs (180 atoms): 412 to 850 s each on 4 vCPUs (AMD EPYC).", "r²SCAN+rVV10 relaxation of the stack in our DFT code, 16 runs (180 atoms): 55 to 160 s each on 16 vCPUs (AMD EPYC, Intel Xeon)."]}